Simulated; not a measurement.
{"formula": "Cs3BaGe2Br9", "space_group": "P-3m1", "property": "orbital make-up of the electronic states", "method": {"name": "r²SCAN+rVV10, with Löwdin's projections of the states", "program": "our DFT code", "known_error": "In our tests on 61 crystals, our DFT code and VASP agreed within 0.05 eV on a centre and 1 point on a share nine times in ten, but another choice of orbitals often changes a share by 10 to 60% of itself, and typically moves a centre by 0.1 eV, or by 0.3 for an early metal's d and 0.7 for a metal's p."}, "notes": ["Our DFT code projects the states on free atoms' orbitals, made orthogonal by Löwdin's method, and our own script averages over energy, so counts and shares are approximate.", "A shell's centre is the mean energy of the middle 80% of its filled states, over all its element's atoms, and its marks are the means around their 10% and 90% points. Its count includes its share of the bonds, so a formally empty shell has one too.", "Energies are from the valence-band top, and states are counted down to −17 eV. A shell may have gaps between its marks, so its centre is a mean and needn't be a level. Weight in a distant band can pull a mark far out, and the centre too.", "The shares of the highest filled and the lowest empty state are means over any states that are degenerate with them. Those within 0.3 eV can differ, since a flatter band nearby can outweigh that state.", "The rest of the states lies in shells that aren't named, such as most elements' outer s, or in no orbital, as between the atoms. Most metals' empty p shells aren't projected on, so their neighbours' counts and shares take in part of that weight.", "The empty d shell of Ba is projected on for the shares, and not for the counts.", "The empty d shell of Cs isn't projected on, so the other atoms' shares take in part of that weight.", "The d shell of Ba is wide enough to take in part of the neighbours' states, so its weight in the filled states can be too high.", "These states are calculated without spin–orbit coupling, which would split Ba 5p, Br 4p and Cs 5p.", "The remaining notes are on the crystal's structure and ground state.", "The gap of a halide in r²SCAN+rVV10 is typically 25 to 35% too narrow, by our tests."], "structure": {"cell": {"a": 8.02, "c": 10.193}, "sites": [["Cs", "1a", 0, 0, 0], ["Cs", "2d", "1/3", "2/3", 0.2978], ["Ba", "1b", 0, 0, 0.5], ["Ge", "2d", "1/3", "2/3", 0.847], ["Br", "3e", 0.5, 0, 0], ["Br", "6i", 0.1748, 0.8252, 0.689]], "relaxed_in": "r²SCAN+rVV10", "starting_structure": "a calculated one from the Alexandria database"}, "values": {"filled_shells": {"Cs 5p": {"electrons_per_atom": 6.0, "centre_eV": -8.2, "lower_mark_eV": -8.3, "upper_mark_eV": -8.1}, "Ba 5p": {"electrons_per_atom": 6.0, "centre_eV": -12.53, "lower_mark_eV": -13.5, "upper_mark_eV": -12.2}, "Ge 4s": {"electrons_per_atom": 1.9, "centre_eV": -6.54, "lower_mark_eV": -10.0, "upper_mark_eV": -0.7}, "Ge 4p": {"electrons_per_atom": 1.7, "centre_eV": null, "lower_mark_eV": null, "upper_mark_eV": -2.7}, "Br 4p": {"electrons_per_atom": 5.6, "centre_eV": -2.52, "lower_mark_eV": -4.1, "upper_mark_eV": -1.7}}, "shares_within_0.3_eV_of_the_valence_band_top_percent": {"Br 4p": 61, "Ge 4s": 30, "Ge 4p": 3, "Ba 5d": 1, "the rest": 4}, "shares_within_0.3_eV_of_the_conduction_band_bottom_percent": {"Ge 4p": 68, "Br 4p": 11, "Ba 5d": 5, "the rest": 16}, "shares_of_the_highest_filled_state_percent": {"Br 4p": 64, "Ge 4s": 32, "Ge 4p": 2, "the rest": 3}, "shares_of_the_lowest_empty_state_percent": {"Ge 4p": 66, "Br 4p": 7, "Ba 5d": 5, "Ge 4s": 1, "the rest": 21}}, "ground_state": {"method": "r²SCAN+rVV10", "program": "our DFT code", "energy_above_hull_meV_per_atom": 64, "magnetic_order": "none"}, "notes_on_the_results": {"notes": ["Part of Ge 4p lies far down, among the s bands, which pull its lower mark down to −14.9 eV, and can pull its centre too, which comes out at −5.19 eV, so neither is given as a value.", "The highest energy at which Cs 5p holds most of the states is −8.00 eV, and the next band begins 0.05 eV above that. The highest energy at which Ba 5p holds most of the states is −12.45 eV, and the next band begins 3.85 eV above that."]}, "run_times": {"this_property": ["Our DFT code, r²SCAN+rVV10 single point with density of states, 2 runs (15 atoms, 48 k-points, 384-point k-mesh for the density of states): 18 to 21 s each on 16 vCPUs (AMD EPYC).", "Of these, the runs added for the analysis of the shells (methods run: r²SCAN+rVV10) used 4.8 vCPU-minutes.", "Of these, the runs added for the analysis of the band edges (methods run: r²SCAN+rVV10) used 5.6 vCPU-minutes.", "A calculation may also rest on runs that weren't added for it."]}}